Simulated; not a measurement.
{"formula": "Ni3Sb4O6F6", "space_group": "I-43m", "property": "piezoelectric response", "method": {"name": "r²SCAN+U (U = 2.4 eV on Ni), from the Berry phases and stresses of strained cells, the Born charges and the vibrations at Γ, at 0 K", "program": "dft", "known_error": "In our tests of r²SCAN on three crystals like wurtzite, d₃₃ was 2 to 20% from the measured one, and a soft crystal's coefficients, or those whose electrons' and atoms' parts largely cancel, can be much further off; none of those tests was on a magnet."}, "notes": ["The values leave out spin–orbit coupling.", "The remaining notes are on the crystal's structure and ground state.", "In our tests on oxides of divalent Mn or Ni, the gap in r²SCAN with a U was mostly too narrow, by up to 1.8 eV.", "r²SCAN+U can choose the wrong magnetic order, or give one to a crystal that really has none."], "caution": "Some of these results are doubtful; see the notes after them.", "values": {"largest_longitudinal_e_C_per_m2": null, "largest_longitudinal_d_pC_per_N": null, "largest_shear_d_pC_per_N": null, "size_of_hydrostatic_d_pC_per_N": null, "largest_longitudinal_g_mV_m_per_N": null, "largest_thickness_coupling_k2_percent": null, "largest_shear_thickness_coupling_k2_percent": null, "largest_clamped_film_e31f_C_per_m2": null, "largest_harvesting_figure_GPa": null, "e_C_per_m2": null, "d_pC_per_N": null}, "structure": {"cell": {"a": 8.103}, "sites": [["Ni", "6b", 0, 0.5, 0.5], ["Sb", "8c", 0.1622, 0.1622, 0.1622], ["O", "12e", 0.251, 0, 0], ["F", "12d", 0.25, 0.5, 0]], "relaxed_in": "r²SCAN+U (U = 2.4 eV on Ni)", "starting_structure": "a measured one from the Crystallography Open Database"}, "ground_state": {"method": "r²SCAN+U", "program": "dft", "energy_above_hull_meV_per_atom": 0, "magnetic_order": "antiferromagnetic"}, "notes_on_the_results": {"notes": ["No reliable coefficients were found. The lowest vibration at Γ has a frequency of 10i cm⁻¹, which is within its error of zero, so the calculation can't tell whether the crystal would distort. That vibration's kinetic energy is 53% F, 33% Sb and 14% O."]}, "run_times": {"this_property": ["r²SCAN+U finite-difference Γ-point phonons with their ground state (38 atoms, 3×3×3 k-mesh, spin-polarised): 20 min on 16 vCPUs (AMD EPYC).", "r²SCAN+U single point with Berry-phase polarisation, 10 runs (38 atoms, 3×3×3 k-mesh, spin-polarised): 90 s to 4.2 min each on 16 vCPUs (AMD EPYC), summing to 31 min.", "HSE06 single point (38 atoms, 4 k-points, spin-polarised): 2.4 min on 16 vCPUs (AMD EPYC).", "HSE06 DFPT permittivity and Born charges with their ground state (38 atoms, 4 k-points, spin-polarised): 9.7 min on 32 vCPUs (AMD EPYC).", "PBEsol+U single point (38 atoms, 3×3×3 k-mesh, spin-polarised): 36 s on 4 vCPUs (AMD EPYC).", "PBEsol+U single point (38 atoms, 5×5×5 k-mesh, spin-polarised): 26 s on 16 vCPUs (AMD EPYC).", "PBEsol+U single point with band energies, 2 runs (38 atoms, 5×5×5 k-mesh, spin-polarised): 52 s (bands at 15 k-points) and 65 s (bands at 26 k-points) on 16 vCPUs (AMD EPYC).", "PBEsol+U DFPT permittivity and Born charges with their ground state, 2 runs (38 atoms, spin-polarised): 65 s (4 k-points) and 5.1 min (3×3×3 k-mesh, 4×4×4 k-mesh for the field's response in a reduced basis) on 16 vCPUs (AMD EPYC).", "Together these used 22 vCPU-hours."]}}